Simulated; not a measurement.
{"material": "amorphous SiO₂/largely crystalline HfO₂ with an oxide layer of 75% Sr and 25% Tc", "family": "dipole layers between amorphous silica and largely crystalline hafnia", "design": {"dopant": "Tc", "codopant": "Sr", "share": 75}, "added_cations_1e14_per_cm2": {"Sr": 5.44, "Tc": 1.81}, "method": "Learned potentials made this structure. NEP89 quenched the two films, and PET-MAD relaxed them, and then, with every mass set to 25 u, melted the middle of the stack at 5000 K, held it at 3200 K for 4.5 ps, cooled it to 1400 K in 9 ps and then to 100 K, and relaxed it. r²SCAN at 500 eV (PAW, Γ point, dipole correction) then relaxed it for up to 12 steps, towards 0.12 eV/Å. Atoms tagged 0 stayed where the potentials put them, and those tagged 2 moved as one body. The undoped stacks' and crystalline oxides' values were calculated beforehand in the DFT code, with the same PAW files. A threshold shift is the vacuum step of a blank, which is the same stack with a layer of HfO₂, less this stack's. In trials with Tc alone, no chain of bonds joined the silica to the hafnia in 8 of 11 cells. The shift of such a cell is that of two separate faces with the oxide between them, and not of a bonded gate stack.", "check_against_measurements": "This method missed its check: for six elements, differences between mean shifts were 0.32 V off, where 0.25 was allowed and predicting no change gives 0.44. That supports a large change's direction, and not its size. The other quantities are unchecked. Measured with Sr alone, in other stacks: the most negative of five caps of unknown dose (Kirsch et al., Applied Physics Letters, 2008), whose shifts were 0.25 to 0.6 V in size (Sivasubramani et al., VLSI Symposium 2007). No measured shift was compared for Tc.", "limits": "There is no silicon channel, gate metal or fixed charge, and the layer was put at the interface by hand. The potentials have no explicit long-range electrostatics. PET-MAD's energies favour large dipoles more than r²SCAN's do, so it probably exaggerates differences between layers. The slab's free faces can set its gap. The melt's height is fixed by an assumed volume for each oxide, which the added thickness mostly repeats.", "note": "This is one small glass. Its step scatters from glass to glass by 0.6 to 1.2 V, depending on the layer, so only the mean of many is a prediction. A state's shares are as the DFT code divides it among the atoms, and another division would give other shares.", "zero_of_the_shifts": "The blank only adds HfO₂ to HfO₂, which should shift nothing, yet its vacuum step lies 0.26 ± 0.05 V from that of the stack with no layer, for an unknown cause. So the zero of these shifts is unsure by about that much, and those from the blank were mostly more negative than the measured ones.", "threshold_shift_of_all_cells_V": {"mean": -0.883, "standard_error": 0.09, "cells": 110, "mean_from_the_stack_with_no_layer": -0.602}, "r2SCAN": {"vacuum_step_hafnia_less_silica_eV": 0.354, "slab_gap_eV": 1.437, "highest_filled_state_shares": {"O": 0.94, "Si": 0.0, "Hf": 0.04, "Sr": 0.01, "Tc": 0.0}, "lowest_empty_state_shares": {"O": 0.49, "Si": 0.0, "Hf": 0.02, "Sr": 0.01, "Tc": 0.48}, "threshold_shift_V": -1.583, "largest_force_left_eV_per_angstrom": 0.118, "dopants": {"Sr": {"effective_coordination_number": 5.8, "oxygen_bond_angstrom": 2.552, "share_of_its_oxygens_on_Si": 0.13, "share_of_its_oxygens_on_Hf": 0.77}, "Tc": {"effective_coordination_number": 4.23, "oxygen_bond_angstrom": 1.749, "share_of_its_oxygens_on_Si": 0.0, "share_of_its_oxygens_on_Hf": 0.44}}, "Si_O_Si_bridges": 47, "oxygens_on_one_Si": 2, "O_O_bonds": 0}, "structure_from_the_learned_potentials": {"cell_angstrom": [10.5, 10.5, 30.0], "elements": "O Si O O Si Si O O O O O Si O Si O Si O O Si O O O O Si Si O Si O Si O Si O O O Si Si O O Si O O O Si O Si O Si Si Si O O O Si Si O O O Si O O O O O O O Si O O O O O O O O O Hf Hf O O O O O O O O Hf O O O O O O O Hf O O O O O O Hf Hf O O O O Hf O Hf Hf O O O Hf Hf O O O O Hf O O O Hf O Hf O O O Hf Hf Hf O Hf O Hf O Hf Hf Hf Hf O O Hf O O O Sr Tc Sr O O Tc O Sr Sr O O O O Sr O O Sr O", "tags": "100000110010011000101101101111001010101110010001001100001110001000001010212211122222122112221212211112211111122111121221112122222222221111221111111111111111111111111", "positions_angstrom": [[8.368, 9.517, 9.657], [5.124, 1.172, 6.252], [5.323, 3.706, 8.59], [8.865, 1.651, 5.955], [7.66, 2.62, 6.474], [10.136, 1.412, 6.925], [8.214, 1.436, 12.951], [4.019, 0.364, 10.329], [8.237, 4.099, 6.221], [4.528, 6.225, 8.596], [0.311, 8.632, 12.256], [8.641, 9.618, 8.082], [7.549, 8.554, 5.23], [3.307, 1.291, 13.147], [2.969, 2.529, 12.084], [0.167, 6.698, 8.616], [8.772, 8.165, 7.38], [3.753, 8.69, 9.057], [2.947, 10.04, 9.445], [9.89, 0.076, 7.803], [9.957, 4.378, 10.173], [4.872, 0.913, 12.708], [0.75, 8.021, 7.82], [9.815, 7.528, 11.597], [1.143, 10.022, 11.934], [2.434, 0.303, 8.116], [7.28, 8.772, 10.591], [8.233, 7.953, 11.626], [2.344, 3.476, 10.943], [3.342, 4.28, 9.993], [5.025, 7.752, 8.64], [9.002, 6.321, 5.411], [6.118, 1.784, 10.335], [10.246, 2.674, 7.953], [9.419, 1.8, 12.043], [6.013, 2.256, 8.787], [0.169, 0.773, 12.202], [3.163, 4.462, 7.192], [10.279, 2.875, 9.558], [1.517, 4.617, 11.823], [6.378, 9.852, 11.411], [3.552, 1.296, 5.872], [1.809, 5.321, 6.89], [6.16, 2.316, 14.636], [9.44, 5.14, 6.44], [1.423, 5.681, 8.443], [2.34, 0.419, 6.506], [10.375, 4.645, 11.728], [8.935, 7.883, 5.771], [7.305, 10.165, 7.357], [1.658, 9.814, 10.403], [9.888, 3.354, 12.603], [4.047, 4.688, 8.584], [1.264, 8.144, 6.27], [5.156, 1.198, 7.89], [0.493, 4.634, 6.17], [6.242, 7.882, 9.726], [5.361, 0.617, 11.182], [9.271, 1.933, 10.407], [9.471, 5.82, 7.917], [0.996, 1.225, 6.1], [10.416, 8.448, 5.367], [9.891, 6.06, 12.344], [2.024, 6.709, 6.024], [6.22, 2.295, 5.762], [6.49, 9.203, 6.309], [7.465, 2.416, 8.078], [5.609, 8.139, 7.164], [10.291, 7.213, 10.081], [2.268, 9.375, 5.983], [1.318, 2.604, 10.043], [5.518, 10.246, 5.574], [4.354, 5.0, 24.72], [1.119, 3.292, 18.838], [6.839, 10.249, 22.952], [8.314, 3.249, 24.339], [6.341, 6.805, 20.397], [0.361, 8.298, 20.968], [1.121, 0.171, 18.404], [1.589, 3.246, 22.954], [4.356, 8.498, 24.717], [6.836, 3.25, 22.957], [9.561, 3.258, 22.752], [4.357, 1.499, 24.717], [3.547, 4.457, 19.878], [5.724, 5.0, 23.247], [4.314, 10.251, 22.76], [4.593, 7.097, 16.737], [3.611, 1.921, 20.042], [1.589, 6.746, 22.956], [1.914, 1.494, 24.767], [9.609, 1.501, 24.706], [5.853, 4.816, 18.636], [0.475, 4.996, 23.239], [4.222, 10.045, 18.444], [7.168, 8.5, 24.768], [1.913, 4.994, 24.769], [8.823, 8.672, 14.577], [2.101, 5.998, 18.199], [5.877, 1.301, 21.162], [2.063, 3.276, 20.539], [0.478, 8.495, 23.236], [4.31, 6.751, 22.761], [5.769, 4.971, 21.209], [8.11, 8.045, 20.8], [0.863, 1.643, 21.103], [6.718, 0.996, 17.58], [5.675, 8.733, 21.143], [4.338, 10.422, 20.406], [0.479, 1.495, 23.236], [7.169, 1.498, 24.767], [9.092, 3.975, 17.789], [9.177, 0.371, 20.117], [7.604, 9.984, 20.8], [5.346, 3.296, 20.117], [1.914, 8.497, 24.767], [0.495, 7.375, 15.765], [6.838, 6.749, 22.957], [1.591, 10.246, 22.95], [0.514, 4.862, 17.712], [4.585, 7.15, 19.381], [8.042, 5.458, 20.13], [9.607, 5.001, 24.713], [5.443, 8.549, 17.773], [9.609, 8.498, 24.708], [8.315, 6.747, 24.34], [4.309, 3.254, 22.762], [9.562, 6.75, 22.751], [7.167, 4.999, 24.77], [3.059, 3.245, 24.346], [8.315, 10.247, 24.337], [5.726, 1.498, 23.245], [9.565, 10.25, 22.751], [3.061, 10.245, 24.343], [6.964, 7.308, 18.48], [7.769, 5.439, 18.036], [6.708, 10.033, 19.064], [9.662, 6.683, 20.532], [3.061, 6.745, 24.346], [5.727, 8.499, 23.245], [0.724, 10.296, 20.169], [4.774, 4.434, 14.234], [0.594, 5.065, 21.049], [4.031, 5.66, 17.964], [8.382, 6.414, 16.222], [3.128, 1.879, 14.611], [6.114, 9.822, 16.426], [9.143, 2.851, 20.08], [9.386, 7.866, 15.996], [2.354, 4.304, 14.39], [6.743, 4.423, 16.189], [2.437, 10.415, 12.855], [5.391, 3.522, 15.578], [9.265, 8.943, 17.276], [2.776, 1.356, 17.28], [2.592, 7.055, 20.647], [2.628, 9.579, 20.64], [5.147, 2.146, 16.897], [8.106, 1.286, 16.314], [6.853, 2.437, 19.07], [7.052, 10.439, 14.302], [0.593, 4.228, 15.872], [9.838, 6.379, 18.549], [8.92, 3.213, 15.313], [3.8, 4.133, 16.514]]}, "structure_after_r2SCAN": {"cell_angstrom": [10.5, 10.5, 30.0], "elements": "O Si O O Si Si O O O O O Si O Si O Si O O Si O O O O Si Si O Si O Si O Si O O O Si Si O O Si O O O Si O Si O Si Si Si O O O Si Si O O O Si O O O O O O O Si O O O O O O O O O Hf Hf O O O O O O O O Hf O O O O O O O Hf O O O O O O Hf Hf O O O O Hf O Hf Hf O O O Hf Hf O O O O Hf O O O Hf O Hf O O O Hf Hf Hf O Hf O Hf O Hf Hf Hf Hf O O Hf O O O Sr Tc Sr O O Tc O Sr Sr O O O O Sr O O Sr O", "tags": "100000110010011000101101101111001010101110010001001100001110001000001010212211122222122112221212211112211111122111121221112122222222221111221111111111111111111111111", "positions_angstrom": [[8.375, 9.512, 9.65], [5.124, 1.172, 6.252], [5.323, 3.706, 8.59], [8.865, 1.651, 5.955], [7.66, 2.62, 6.474], [10.136, 1.412, 6.925], [8.239, 1.299, 12.956], [4.025, 0.373, 10.28], [8.237, 4.099, 6.221], [4.528, 6.225, 8.596], [0.298, 8.614, 12.233], [8.641, 9.618, 8.082], [7.549, 8.554, 5.23], [3.3, 1.244, 13.098], [2.95, 2.458, 12.02], [0.167, 6.698, 8.616], [8.772, 8.165, 7.38], [3.753, 8.69, 9.057], [2.944, 10.034, 9.438], [9.89, 0.076, 7.803], [9.94, 4.358, 10.158], [4.846, 0.859, 12.655], [0.75, 8.021, 7.82], [9.799, 7.499, 11.602], [1.138, 9.993, 11.901], [2.434, 0.303, 8.116], [7.282, 8.754, 10.568], [8.216, 7.921, 11.595], [2.33, 3.445, 10.929], [3.323, 4.272, 9.98], [5.025, 7.752, 8.64], [9.002, 6.321, 5.411], [6.125, 1.776, 10.325], [10.246, 2.674, 7.953], [9.403, 1.748, 12.024], [6.013, 2.256, 8.787], [0.188, 0.761, 12.138], [3.163, 4.462, 7.192], [10.263, 2.854, 9.562], [1.489, 4.564, 11.818], [6.367, 9.83, 11.36], [3.552, 1.296, 5.872], [1.809, 5.321, 6.89], [6.08, 1.906, 14.605], [9.44, 5.14, 6.44], [1.423, 5.681, 8.443], [2.34, 0.419, 6.506], [10.347, 4.601, 11.722], [8.935, 7.883, 5.771], [7.305, 10.165, 7.357], [1.653, 9.78, 10.371], [9.828, 3.305, 12.563], [4.047, 4.688, 8.584], [1.264, 8.144, 6.27], [5.156, 1.198, 7.89], [0.493, 4.634, 6.17], [6.255, 7.859, 9.7], [5.357, 0.601, 11.154], [9.245, 1.902, 10.385], [9.471, 5.82, 7.917], [0.996, 1.225, 6.1], [10.416, 8.448, 5.367], [9.882, 6.027, 12.322], [2.024, 6.709, 6.024], [6.22, 2.295, 5.762], [6.49, 9.203, 6.309], [7.465, 2.416, 8.078], [5.609, 8.139, 7.164], [10.277, 7.204, 10.074], [2.268, 9.375, 5.983], [1.305, 2.59, 10.013], [5.518, 10.246, 5.574], [4.041, 4.573, 24.514], [0.912, 2.846, 18.667], [6.526, 9.822, 22.746], [8.001, 2.822, 24.133], [6.072, 6.383, 20.182], [0.072, 7.882, 20.766], [0.837, -0.26, 18.196], [1.276, 2.819, 22.748], [4.043, 8.071, 24.511], [6.523, 2.823, 22.751], [9.248, 2.831, 22.546], [4.044, 1.072, 24.511], [3.276, 4.037, 19.698], [5.411, 4.573, 23.041], [4.001, 9.824, 22.554], [4.285, 6.723, 16.523], [3.34, 1.496, 19.852], [1.276, 6.319, 22.75], [1.601, 1.067, 24.561], [9.296, 1.074, 24.5], [5.594, 4.457, 18.506], [0.162, 4.569, 23.033], [3.955, 9.643, 18.228], [6.855, 8.073, 24.562], [1.6, 4.567, 24.563], [8.768, 8.166, 14.346], [1.846, 5.605, 18.035], [5.602, 0.875, 20.96], [1.806, 2.849, 20.395], [0.165, 8.068, 23.03], [3.997, 6.324, 22.555], [5.491, 4.564, 21.015], [7.823, 7.629, 20.582], [0.579, 1.213, 20.895], [6.493, 0.603, 17.44], [5.385, 8.312, 20.94], [4.066, 9.989, 20.2], [0.166, 1.068, 23.03], [6.856, 1.071, 24.561], [8.857, 3.575, 17.655], [8.879, -0.047, 19.91], [7.322, 9.569, 20.627], [5.071, 2.888, 19.942], [1.601, 8.07, 24.561], [0.409, 6.846, 15.547], [6.525, 6.322, 22.751], [1.278, 9.82, 22.744], [0.276, 4.435, 17.606], [4.324, 6.781, 19.182], [7.772, 5.049, 19.928], [9.294, 4.574, 24.507], [5.187, 8.168, 17.539], [9.296, 8.071, 24.502], [8.002, 6.32, 24.134], [3.996, 2.827, 22.556], [9.248, 6.323, 22.545], [6.854, 4.572, 24.564], [2.746, 2.818, 24.14], [8.002, 9.82, 24.131], [5.413, 1.071, 23.039], [9.252, 9.823, 22.545], [2.748, 9.818, 24.137], [6.706, 6.898, 18.232], [7.502, 5.028, 17.844], [6.41, 9.623, 18.887], [9.382, 6.272, 20.334], [2.748, 6.318, 24.14], [5.414, 8.072, 23.039], [0.437, 9.869, 19.954], [4.638, 4.048, 14.069], [0.307, 4.638, 20.831], [3.782, 5.298, 17.814], [8.27, 5.921, 15.98], [3.142, 1.809, 14.566], [5.918, 9.445, 16.222], [8.874, 2.44, 19.918], [9.298, 7.353, 15.778], [2.241, 4.355, 14.464], [6.48, 4.036, 16.096], [2.432, 10.362, 12.812], [5.156, 3.093, 15.43], [9.155, 8.449, 17.031], [2.515, 1.048, 17.22], [2.319, 6.65, 20.466], [2.344, 9.163, 20.411], [4.913, 1.747, 16.795], [7.95, 0.855, 16.239], [6.615, 2.062, 18.906], [7.113, 10.094, 14.26], [0.402, 3.835, 15.767], [9.587, 5.994, 18.354], [8.697, 2.854, 15.235], [3.619, 3.786, 16.4]]}, "run_times": ["melt and quench of 2 cells with the learned potential PET-MAD, 64 runs (165 atoms): 2,570 to 5,866 s each on 4 vCPUs (AMD EPYC, Intel Xeon).", "r²SCAN relaxation, 127 runs (165 atoms): 171 to 1,228 s each on 16 vCPUs (AMD EPYC, Intel Xeon).", "HSE06 single point, 4 runs (165 atoms): 699 to 2,235 s each on 16 vCPUs (AMD EPYC, Intel Xeon)."]}